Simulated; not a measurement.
{"formula": "CrSb2", "space_group": "Pnnm", "property": "the band gap in LAK, TASK, mTASK or HLE17, semilocal stand-ins for a hybrid", "method": {"name": "a meta-GGA made for gaps, starting from the crystal as relaxed in r²SCAN", "program": "VASP 6.6.1", "settings": {"functional": "mTASK"}, "run_in": "mTASK", "in_general": "Each meta-GGA is self-consistent on the ground state's structure and magnetic order, without spin–orbit coupling. Against measured gaps, our mean signed errors for s–p semiconductors and for insulators over 4.5 eV were: TASK +0.1 and −0.5 eV, mTASK +0.4 and +0.5, LAK −0.2 and −2.4, HLE17 −0.3 and −1.7, and r²SCAN −0.6 and −2.5. All were low for oxides with empty d shells, and TASK averaged −0.7 in oxides and fluorides. VASP gives the levels, and our own scripts find the band edges. Any check in GPAW calls Libxc through a wrapper of our own for LAK and HLE17, and makes some of its PAW files afresh."}, "structure": {"cell": {"a": 6.085, "b": 6.952, "c": 3.323}, "sites": [["Cr", "2a", 0, 0, 0], ["Sb", "4g", 0.1767, 0.3648, 0]], "relaxed_in": "r²SCAN", "starting_structure": "a measured one from the Crystallography Open Database"}, "values": {"band_gap_in_mTASK_in_eV": 0, "excess_of_the_least_direct_gap_over_the_band_gap_in_mTASK_in_eV": null}, "notes_on_the_results": {"notes": ["Band gap in mTASK, by VASP, on the structure and in the magnetic order that r²SCAN gave: none, so it is a metal. It keeps the ground state's symmetry and order of moments, so a gapped state with the orbitals or the charges ordered otherwise would be missed.", "Band gap in r²SCAN itself, by our DFT code in the ground state: none, as the valence and conduction bands overlap, by at least 0.36 eV.", "Moments within atomic spheres in mTASK: Cr 3.61 μB (r²SCAN has 3.09)."]}, "run_times": {"this_calculation": ["VASP, mTASK ground state and band-edge search, including its r²SCAN start (12 atoms, 100 k-points, spin-polarised): 41 min on 16 vCPUs (Intel Xeon)."]}}